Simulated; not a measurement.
{"material": "amorphous Ge₃₆Te₆₄", "nominal_atomic_percent": {"Ge": 36.0, "Te": 64.0}, "how_its_cells_were_made": "A learned potential (a NEP) cooled 6 melts of about 100 atoms (starting temperature 1200 K) at 0.7 to 2.1 K/ps, under 0.3 GPa, and another, PET-MAD, annealed them. VASP, in r²SCAN+rVV10 without spin, then relaxed each glass's atoms and volume at 0 K. The melts were cooled under a load, which was chosen to bring six trial glasses near their measured densities. So fast a quench leaves more disorder than a real glass has, and the composition may really crystallise or unmix.", "cell": "Number 3 of 6. One cell's values scatter about the glass's.", "atoms_in_the_cell": {"Ge": 36, "Te": 64}, "structure": {"method": "A learned potential's quench, last relaxed in r²SCAN+rVV10 by our DFT code.", "cubic_cell_side_angstrom": 15.035, "positions_angstrom": {"Ge": [[12.65, 4.84, 3.78], [4.01, 2.87, 9.65], [2.46, 4.32, 5.35], [14.7, 12.07, 7.1], [0.36, 11.1, 1.23], [10.78, 0.52, 12.49], [4.12, 4.84, 1.25], [8.0, 10.51, 1.68], [6.67, 14.41, 13.7], [15.02, 8.47, 8.0], [0.15, 2.53, 2.02], [4.75, 0.95, 6.21], [6.94, 13.54, 8.56], [14.78, 1.65, 5.61], [12.25, 5.91, 6.05], [14.95, 14.96, 1.96], [13.4, 10.82, 10.25], [9.02, 4.24, 12.77], [12.62, 14.46, 9.01], [9.4, 6.7, 3.72], [2.63, 13.59, 4.6], [13.6, 8.53, 13.83], [9.28, 14.65, 5.78], [12.51, 0.57, 6.79], [11.58, 11.34, 1.27], [0.94, 7.51, 3.32], [4.11, 2.15, 13.53], [4.41, 6.64, 9.9], [1.33, 5.09, 9.24], [7.03, 6.23, 0.45], [14.52, 10.83, 13.97], [12.78, 14.53, 13.73], [5.98, 9.94, 9.31], [12.42, 5.7, 11.48], [13.41, 8.42, 2.99], [7.59, 7.05, 7.49]], "Te": [[5.46, 12.45, 12.51], [8.3, 9.31, 10.37], [2.95, 4.98, 11.37], [1.78, 13.26, 1.14], [13.58, 11.14, 3.17], [6.62, 4.01, 1.75], [7.34, 1.13, 11.79], [4.66, 6.72, 14.52], [0.74, 9.38, 10.63], [14.83, 13.14, 9.64], [7.94, 12.5, 6.45], [7.97, 1.02, 3.97], [2.8, 6.79, 7.83], [1.86, 10.51, 7.47], [14.84, 6.65, 5.94], [11.87, 8.26, 11.87], [12.88, 10.07, 7.5], [5.74, 11.75, 2.0], [0.28, 1.7, 11.12], [1.99, 9.1, 1.14], [4.73, 12.22, 8.94], [0.26, 6.6, 13.61], [1.62, 2.72, 8.24], [10.62, 2.63, 14.14], [10.24, 4.69, 10.47], [4.98, 0.47, 0.3], [11.31, 8.19, 4.81], [6.74, 5.52, 9.44], [13.25, 4.7, 13.74], [8.93, 13.58, 14.88], [9.66, 8.52, 8.16], [14.95, 14.17, 4.53], [13.75, 5.57, 9.2], [6.34, 3.6, 12.73], [11.61, 13.71, 5.14], [8.59, 13.36, 10.65], [12.47, 12.02, 12.88], [9.01, 6.66, 13.89], [3.12, 0.88, 11.38], [9.78, 11.28, 3.36], [10.4, 4.78, 2.32], [12.36, 1.6, 10.52], [2.72, 14.61, 7.12], [1.59, 11.32, 12.51], [5.54, 14.78, 4.01], [8.85, 10.93, 14.26], [4.57, 8.84, 11.24], [2.11, 2.15, 3.78], [6.41, 1.03, 8.22], [2.48, 10.88, 4.78], [14.56, 5.54, 2.05], [5.72, 8.81, 6.96], [10.83, 12.54, 9.25], [4.41, 10.97, 14.78], [0.23, 0.23, 13.54], [4.93, 3.52, 6.05], [2.25, 3.32, 0.02], [11.87, 8.35, 0.8], [3.45, 6.13, 3.43], [10.08, 1.38, 7.54], [7.34, 8.01, 2.49], [8.14, 5.38, 5.57], [12.87, 2.22, 3.72], [12.45, 14.3, 1.29]]}}, "density": {"method": "The volume that VASP's r²SCAN+rVV10 gave after the learned potential's quench.", "known_error": "It was about 4% under the measured density in 32 chalcogenide glasses and films.", "g_per_cm3": 5.27}, "thermal_conductivity": {"method": "Calculated by the harmonic theory of Allen and Feldman, in r²SCAN+rVV10 without spin, by our plane-wave PAW DFT code. That relaxed the cell's atoms again at its volume, to 0.003 eV/Å, and found its force constants by perturbation theory, at 300 eV and Γ. They were interpolated to 4×4×4 wavevectors. The long-ranged forces of the Born charges are left out in this cell, where the filled and empty levels at that k-point, which may be a defect's, lie within 0.5 eV, and the levels there are smeared by 0.05 eV. A mode's diffusivity sums its couplings to the others by the heat flux, and we gave that sum's delta function a Gaussian's standard deviation of 0.28 meV, which is four spacings of the lower half of the modes. The modes have Bose–Einstein statistics, and the structure is frozen at every temperature. Anharmonicity, the long free paths of sound waves, any electrons' heat and a film's interfaces are left out.", "known_error": "It usually reads low, and it failed its check on changes. For about 35 chalcogenide glasses and films at room temperature, it gave a median of about 0.75 of the measured value, and 0.6 to 1.15 for eight in ten. Most bulk selenides read about 0.7, as did Ge₂Sb₂Te₅, the best-measured film, while one laboratory's films and two Te-rich glasses mostly read high. It followed the changes among bulk Ge–Ga–Se glasses, but among like tellurides it did worse than assuming none. Other temperatures are unchecked, and many such glasses soften or crystallise below 600 K.", "at_300_k_w_per_m_k": 0.129, "along_x_y_and_z_at_300_k_w_per_m_k": [0.132, 0.136, 0.119], "by_temperature_w_per_m_k": {"100 K": 0.122, "150 K": 0.126, "200 K": 0.127, "250 K": 0.128, "300 K": 0.129, "400 K": 0.129, "500 K": 0.129, "600 K": 0.129}}, "notes_on_the_results": {"remarks": ["2 of the 6 melts showed Bragg peaks at first, and ended amorphous only when cooled again, faster."]}, "run_times": ["r²SCAN+rVV10 relaxation, perturbation theory and Allen–Feldman sums in our DFT code (100 atoms): 2,726 s on 16 vCPUs (AMD EPYC)."]}